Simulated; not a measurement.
{"formula": "Mg2HfIr3", "space_group": "Cmmm", "property": "optical response and colour of a metal", "method": {"name": "r²SCAN", "program": "dft", "known_error": "In our tests on 21 metals, its reflectance near 633 nm missed the measured one by 4 percentage points in the median, but by 19 to 28 in copper, TiN and AuAl₂, and in an earlier test by 38 in VN."}, "notes": ["The spectrum is that of independent particles, without local fields or spin–orbit coupling. The free electrons' damping isn't calculated, but taken as 0.1 eV. The transitions between bands are smeared by 0.1 eV, and their lifetimes, which would smooth peaks and dips, are left out.", "A reflectance is a flat surface's at normal incidence, and the colour is that of its mirror reflection in daylight. They and ε are means over polarisations. The film is free-standing and has that mean ε, and the sunlight is AM1.5G. The sphere is far smaller than the wavelength, and a value for a range is a mean over photon energy.", "The lowest plasmon is taken as the first energy at which ε₁ rises through zero with an ε₂ under 2, or under 5 if that zero is sharp. The strongest peak of energy loss can lie far higher. Over 8 eV ε₁ often grazes zero, so the plasmon can be many eV wide, and another zero could have counted. Its energy hasn't been tested against measurement."], "values": {"unscreened_plasma_energy_of_free_electrons_eV": 5.69, "polarisation_of_plasmon_and_onset": "none, as they are those of the mean ε", "lowest_plasmon_eV": 18.52, "interband_onset_eV": null, "reflectance_percent": {"450 nm": 47, "550 nm": 53, "633 nm": 58, "650 nm": 59}, "permittivity_at_633_nm": {"ε1": -5.1, "ε2": 19}, "interband_ε2": {"0.5 eV": 31, "0.75 eV": 15, "1 eV": 15, "1.25 eV": 20, "1.5 eV": 28, "2 eV": 17, "3 eV": 10, "5 eV": 12}, "plasmonic_quality_−ε1/ε2_at_633_nm": 0.27, "colour_CIELAB": {"L*": 78, "a*": 2, "b*": 6, "C*": 7}, "sunlight_absorbed_by_an_opaque_piece_percent": 41, "daylight_through_a_10_nm_film_percent": 28, "width_of_hyperbolic_range_eV": 0.0, "absorption_of_a_small_sphere_in_water_um2_per_um3": {"400 to 700 nm": 19, "700 to 1350 nm": 5.7}, "mean_interband_ε2_from_800_to_2500_nm": 20}, "structure": {"cell": {"a": 4.471, "b": 13.388, "c": 6.245}, "sites": [["Mg", "2a", 0, 0, 0], ["Mg", "2d", 0, 0, 0.5], ["Mg", "4i", 0, 0.3323, 0], ["Hf", "4j", 0, 0.3377, 0.5], ["Ir", "4l", 0, 0.5, 0.2434], ["Ir", "8n", 0, 0.1672, 0.2476]], "relaxed_in": "r²SCAN", "starting_structure": "a calculated one from the Alexandria database"}, "ground_state": {"method": "r²SCAN", "program": "dft", "energy_above_hull_meV_per_atom": 0, "magnetic_order": "none"}, "notes_on_the_results": {"notes": ["The free electrons' plasma energy is 5.69 eV (5.8 along a, 5.6 along b and 5.6 along c). The mean ε₁ first rises through zero at 1.22 eV, but with an ε₂ of 21 that is too damped to count as a plasmon. The lowest zero that is sharp, or has little loss, is the plasmon at 18.52 eV.", "Up to 8 eV, the mean ε₂ of the transitions between bands has local peaks of 28 at 1.5 eV and 13 at 5.1 eV. It is already over 1 at 0.3 eV, the lowest energy that is looked at, so no onset is given. A clear window, in which it stays under 1 just above the plasmon, is looked for only where the plasmon lies under 5 eV.", "At 633 nm, depending on the polarisation, it reflects 58% along a, 57% along b and 60% along c, a contrast of 3 points.", "The absorption of a small sphere of it in water has no strong, clear peak between 0.5 and 5 eV. The sphere's plasmon needs ε₁ near −3.5 and a small ε₂.", "From 2.88 eV to 3.38 eV, ε₁ is negative for one polarisation and positive for another, and that is the widest of several such stretches. But to count as hyperbolic it has to be larger in size than ε₂ in both, and no such range is 0.05 eV wide. Within that stretch it comes nearest at 3.04 eV, where ε is 1.0 + 9.9i along a, 0.39 + 10i along b and −1.1 + 11i along c."]}, "run_times": {"this_property": ["r²SCAN single point with independent-particle optics (12 atoms, 320 k-points, 80-point k-mesh for the optics, 195 bands, k·p interpolation between the k-points): 88 s on 4 vCPUs (AMD EPYC)."]}}